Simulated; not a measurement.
{"film": "amorphous In–Ga–Zn oxide (In:Ga:Zn = 1:3:6)", "defect": "an oxygen vacancy", "method": "Plane-wave PAW DFT in VASP 6.6.1, with the potentials In_d, Ga_d_GW, Zn, O and H, at 450 eV, in a periodic amorphous cell of about 72 metal atoms, made self-consistent at the one k-point (¼, ¼, ¼). Each run begins with a rough one in PBEsol, which in a charged cell gives a BRMIX warning, as it starts from neutral atoms. Every run is a single point at a structure that r²SCAN relaxed in our DFT code, in a cell that a learned potential had quenched. A defect's structure is a minimum from a search about one site. It needn't be the lowest there, nor its charge the stable one. The cell has one defect for about 100 O, and a uniform background cancels any charge. Its O are matched to the perfect film's by the least movement, which also names any vacant site, and a distance from the defect is from the nearest of that site and its H. r²SCAN and LAK are meta-GGAs, and HSE06 is a screened hybrid. A shift is a core electron's binding energy, as XPS sees it, less its element's mean in the perfect cell. An initial-state shift has no hole, and is that of the depth of r²SCAN's 1s level, for the metals too. A shift with the hole comes from the cost in total energy of taking an electron from one atom's O 1s, In 3d, Ga 2p or Zn 2p shell and out of the cell, while the valence electrons relax, without spin, and the atoms and the other core electrons are held. That cost less the 1s level's depth is set against its mean over eight O, or two atoms of that metal, drawn at random from the perfect cell, and the difference is added to the initial-state shift. A defect's cell is aligned with the perfect one on the levels of the half of the atoms that lie furthest from the defect. The atoms described are any hydroxyl's O, the nearest metal to any H on metal and, where electrons are trapped, the nearby metal or pair of metals whose spheres gain most s electrons in r²SCAN. Beside an H, those must also match the metals that hold the electrons in our DFT code. If that leaves no O or no metal, the most changed one is added, which is that within 4 Å whose 1s level the defect moves most, up or down. In, Ga and Zn count as bonded to O within 2.65, 2.35 and 2.5 Å, and to H within 2.45, 2.2 and 2.25, and H to O within 1.3.", "film's_making": "The film is modelled by 8 cubic, periodic and stoichiometric cells of 154 atoms, with no surface and no hydrogen of their own. A learned potential cooled each from a melt, at 10 K/ps from 1,900 to 700 K, at no pressure. r²SCAN relaxed the cells to zero pressure, though a cube keeps a shear stress of about 1 GPa, and aged them: it put a vacancy (neutral, and +2) or a proton at each O, or a hydride beside each metal atom, relaxed, undid that and relaxed again, and kept any form that was over 0.04 eV lower with no O–O or metal–metal bond. A wider search can still find lower ones. A sputtered or ALD film isn't made so, and its structure may differ.", "known_errors": "An initial-state shift can have the wrong sign beside a defect: in our first 450 or so defects, r²SCAN's hole added 0.4 to 1.0 eV at a hydroxyl, and took 0.3 to 1.0 eV from a metal with trapped electrons, 0.2 ± 0.1 from a hydride's metal and 0.1 ± 0.2 from an O beside a vacancy. Beside a charged defect that was alone, with no free carriers, the shifts would be roughly 0.2 eV higher for each positive charge and lower for each negative one, which can be 100% of them, and that isn't added. The few drawn atoms leave the zero of the shifts with a hole unsure by about 0.04 eV, or 8% of a shift of 0.5 eV. In five defects' cells, a cutoff of 600 eV or four k-points moved r²SCAN's shifts by at most 0.01 eV, or 2% of their mean size. Between gases, such shifts were within about 5% of those of PySCF with all electrons, though each metal had only two or three gases. No larger cell was tried, and no second code has repeated a film.", "lab_check": "Against hydroxyls' measured O 1s shifts in eight crystalline hydroxides and oxyhydroxides, r²SCAN's were 14% (0.16 eV) off on average, mostly too small, which passes our bar of 25%. LAK's and HSE06's were 12% off. In amorphous InGaZnO₄, ZnGa₂O₄ and ZnAl₂O₄, seven separations of O 1s from a metal's line, less the same in that metal's own oxide, were 92% (0.23 eV) off in r²SCAN, which misses that bar, though the sources themselves scatter by 0.1 to 0.3 eV. The shifts of metal–metal bonds in GaSe and InSe had the right sign and were 33% too small, but are too few for a test. No shift at a vacancy or a hydride was checked.", "series": "XPS shifts: oxygen vacancies in amorphous In–Ga–Zn oxide (In:Ga:Zn = 1:3:6)", "cell": {"name": "cell 1, site 88", "atoms_with_no_defect": "In7 Ga21 Zn42 O84", "side_Å": 12.53, "film's_density_g/cm³": 5.44}, "charge": "+2", "metals_about_the_vacant_site_in_the_perfect_film": "GaZn2", "atoms_within_4_Å_of_the_defect_or_described_below,_by_their_numbers_in_this_cell,_xyz_in_Å": "the vacant site: 0.00 0.00 0.00; Ga 8: 1.28 1.33 0.01; O 121: 1.17 0.40 1.60; O 85: 0.00 1.70 -1.33; Zn 47: -1.98 0.95 -1.32; O 127: 2.83 0.47 -0.54; Zn 44: 2.43 -1.17 1.31; O 74: -1.79 -0.61 -2.34; O 128: 1.31 -2.66 0.97; Zn 42: -0.20 -1.40 -2.98; O 146: 1.36 -0.16 -3.06; Zn 30: -0.51 -3.13 1.55; O 108: -3.29 1.34 -0.03; O 135: 1.75 3.06 0.44; Ga 19: 2.95 -0.39 -2.15; O 132: 0.02 -3.07 -2.11; O 73: -2.46 0.58 2.75; Ga 26: 1.47 0.32 3.43; Ga 10: -0.28 3.57 -1.23; O 97: -1.34 3.65 0.21", "about_this_form": ["The film doesn't go back once this defect is undone, so its changes include a lasting rearrangement."], "atoms": [{"line": "O 1s of atom 132", "is": "the most changed O within 4 Å", "neighbours_(and_how_many_O_each_metal_has)": "Zn at 1.90 Å (4 O), Zn at 1.91 Å (4 O), In at 2.00 Å (4 O)", "from_the_defect_Å": 3.73, "in_the_perfect_film": "Zn at 1.98 Å (4 O), Zn at 2.01 Å (3 O), Zn at 2.03 Å (4 O), In at 2.09 Å (4 O)", "moved_from_there_Å": 0.56, "initial-state_shift_in_r²SCAN_eV": -0.53, "of_which_the_change_from_the_perfect_film_eV": -1.24, "shift_with_the_hole_eV": {"r²SCAN": -0.54, "LAK": -0.54, "HSE06": -0.54}}, {"line": "Zn 2p of atom 47", "is": "the most changed metal within 4 Å", "neighbours": "O at 1.88, 1.88, 2.11 and 2.25 Å; nearest metal Ga at 2.99 Å", "from_the_defect_Å": 2.56, "in_the_perfect_film": "O at 1.91, 1.96, 1.96 and 2.12 Å; nearest metal Ga at 3.06 Å", "moved_from_there_Å": 0.59, "initial-state_shift_in_r²SCAN_eV": 0.31, "of_which_the_change_from_the_perfect_film_eV": 0.58, "shift_with_the_hole_eV": {"r²SCAN": 0.36, "LAK": 0.34, "HSE06": 0.37}}], "other_atoms_within_4_Å": {"columns": "the atom (and its neighbours), its distance from the defect in Å, its initial-state shift in r²SCAN, and the change in that from the perfect film, in eV", "rows": ["Ga 8 (4 O, was 5 O) 1.84 0.53 0.57", "O 121 (Ga2Zn) 2.03 0.31 0.55", "O 85 (Ga2Zn, was Ga3Zn) 2.16 0.86 0.85", "O 127 (Ga2Zn) 2.92 0.44 0.40", "Zn 44 (4 O, was 3 O) 3.00 0.46 -0.25", "O 74 (GaZn2) 3.01 -0.26 0.00", "O 128 (Zn3) 3.12 -0.56 -0.27", "Zn 42 (4 O) 3.30 -0.49 -0.46", "O 146 (Ga2Zn, was Ga2Zn2) 3.35 0.67 0.10", "Zn 30 (4 O) 3.53 -0.49 -0.21", "O 108 (GaZn2) 3.55 -0.34 0.09", "O 135 (Ga2Zn, was Ga3Zn) 3.55 0.49 0.39", "Ga 19 (4 O) 3.67 0.31 0.08", "O 73 (Ga2Zn) 3.73 0.49 0.16", "Ga 26 (4 O) 3.74 0.38 0.38", "Ga 10 (4 O, was 5 O) 3.79 0.31 0.31", "O 97 (Ga2) 3.89 -0.63 0.05"]}, "initial-state_shifts_in_r²SCAN_of_the_cell's_83_O": {"mean_change_from_the_perfect_film_of_the_11_within_4_Å_eV": 0.1, "greatest_eV": {"here": 1.2, "at_the_same_sites_in_the_perfect_film": 0.93}, "number_over_+0.8_eV": {"here": 3, "at_the_same_sites_in_the_perfect_film": 2}}, "rough_addition_to_the_shifts_beside_the_defect_if_it_were_alone,_with_no_background_or_free_carriers,_as_a_point_charge_in_the_film's_calculated_static_permittivity_eV": 0.46, "mean_seconds_for_one_hole_on_16_vCPUs,_with_the_last_two_starting_from_r²SCAN's_orbitals": {"the start in PBEsol": 208, "r²SCAN": 316, "LAK": 378, "HSE06": 2410}, "run_times": ["r²SCAN ground state, with core levels and field gradients, in VASP, 2 runs (153 to 154 atoms): 414 to 539 s each on 16 vCPUs (Intel Xeon).", "single points with a core hole in r²SCAN, then LAK, then HSE06, in VASP, 2 runs (153 atoms): 2,988 to 3,637 s each on 16 vCPUs (AMD EPYC, Intel Xeon).", "LAK ground state, with core levels and field gradients, in VASP (153 atoms): 835 s on 16 vCPUs (Intel Xeon).", "HSE06 ground state, with core levels and field gradients, in VASP (153 atoms): 2,783 s on 16 vCPUs (Intel Xeon)."]}